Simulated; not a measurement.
{"formula": "Sc4MgRh5", "space_group": "P4/mmm", "property": "optical response and colour of a metal", "method": {"name": "r²SCAN", "program": "dft", "known_error": "In our tests on 21 metals, its reflectance near 633 nm missed the measured one by 4 percentage points in the median, but by 19 to 28 in copper, TiN and AuAl₂, and in an earlier test by 38 in VN."}, "notes": ["The spectrum is that of independent particles, without local fields or spin–orbit coupling. The free electrons' damping isn't calculated, but taken as 0.1 eV. The transitions between bands are smeared by 0.1 eV, and their lifetimes, which would smooth peaks and dips, are left out.", "A reflectance is a flat surface's at normal incidence, and the colour is that of its mirror reflection in daylight. They and ε are means over polarisations. The film is free-standing and has that mean ε, and the sunlight is AM1.5G. The sphere is far smaller than the wavelength, and a value for a range is a mean over photon energy. The dip is the lowest clear local minimum from 390 to 750 nm, and its place is only rough.", "The lowest plasmon is taken as the first energy at which ε₁ rises through zero with an ε₂ under 2, or under 5 if that zero is sharp. The strongest peak of energy loss can lie far higher. Over 8 eV ε₁ often grazes zero, so the plasmon can be many eV wide, and another zero could have counted. Its energy hasn't been tested against measurement."], "structure": {"cell": {"a": 3.192, "c": 15.858}, "sites": [["Sc", "2g", 0, 0, 0.1933], ["Sc", "2g", 0, 0, 0.3978], ["Mg", "1a", 0, 0, 0], ["Rh", "1d", 0.5, 0.5, 0.5], ["Rh", "2h", 0.5, 0.5, 0.0981], ["Rh", "2h", 0.5, 0.5, 0.2982]], "relaxed_in": "r²SCAN", "starting_structure": "a calculated one from the Open Quantum Materials Database"}, "values": {"unscreened_plasma_energy_of_free_electrons_eV": 4.43, "least_unscreened_plasma_energy_over_polarisations_eV": 4.29, "polarisation_of_plasmon_and_onset": "none, as they are those of the mean ε", "lowest_plasmon_eV": 10.81, "interband_onset_eV": null, "reflectance_percent": {"450 nm": 33, "550 nm": 49, "633 nm": 59, "650 nm": 61}, "permittivity_at_633_nm": {"ε1": -6.7, "ε2": 11}, "dip_in_reflectance": {"wavelength_nm": 400, "reflectance_percent": 30}, "interband_ε2": {"0.5 eV": 72, "0.75 eV": 58, "1 eV": 48, "1.25 eV": 28, "1.5 eV": 21, "2 eV": 11, "3 eV": 7.3, "5 eV": 13}, "plasmonic_quality_−ε1/ε2_at_633_nm": 0.59, "colour_CIELAB": {"L*": 76, "a*": 3, "b*": 18, "C*": 18}, "sunlight_absorbed_by_an_opaque_piece_percent": 40, "daylight_through_a_10_nm_film_percent": 41, "width_of_hyperbolic_range_eV": 0.0, "absorption_of_a_small_sphere_in_water_um2_per_um3": {"400 to 700 nm": 23, "700 to 1350 nm": 4.9}, "mean_interband_ε2_from_800_to_2500_nm": 43}, "ground_state": {"method": "r²SCAN", "program": "dft", "energy_above_hull_meV_per_atom": 9, "magnetic_order": "none"}, "notes_on_the_results": {"notes": ["The free electrons' plasma energy is 4.43 eV (4.3 across c and 4.7 along c). The mean ε₁ first rises through zero at 2.59 eV, but with an ε₂ of 7.8 that is too damped to count as a plasmon. The lowest zero that is sharp, or has little loss, is the plasmon at 10.81 eV.", "Up to 8 eV, the mean ε₂ of the transitions between bands has a local peak of 21 at 4.5 eV. It is already over 1 at 0.3 eV, the lowest energy that is looked at, so no onset is given. A clear window, in which it stays under 1 just above the plasmon, is looked for only where the plasmon lies under 5 eV.", "At 633 nm, depending on the polarisation, it reflects 59% across c and 61% along c, a contrast of 2 points.", "Between 0.5 and 5 eV, a small sphere of it in water absorbs with its most prominent peak at 2.60 eV, where its cross-section for each volume is 30 μm² per μm³ and ε is −0.11 + 7.6i for the polarisation that absorbs most. By 5 eV that cross-section has risen further, to 40. The sphere's plasmon needs ε₁ near −3.5 and a small ε₂.", "From 2.53 eV to 2.61 eV, ε₁ is negative for one polarisation and positive for another. But to count as hyperbolic it has to be larger in size than ε₂ in both, and no such range is 0.05 eV wide. Within that stretch it comes nearest at 2.58 eV, where ε is −0.32 + 7.7i across c and 0.32 + 8.2i along c."]}, "run_times": {"this_property": ["r²SCAN single point with independent-particle optics (10 atoms, 392 k-points, 164 bands, k·p interpolation between the k-points): 2.1 min on 4 vCPUs (AMD EPYC)."]}}